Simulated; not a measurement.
{"formula": "MgAl2O4", "space_group": "Fd-3m", "property": "barrier to an ion's migration", "of": {"ion": "Mg", "charge": 2, "mechanism": "vacancy", "path": "the easiest"}, "method": {"name": "r²SCAN in a supercell, on paths from nudged elastic bands in the learned potential PET-MAD", "program": "The DFT code, with UPET 0.3.1 and ASE 3.30 for the paths", "known_error": "For doubly charged ions in crystals without moments we have compared only four barriers with measurements, which plain r²SCAN missed by 0.1 to 0.3 eV, three of them too low."}, "notes": ["The barrier is the least energy, above the lowest form of one isolated vacancy, at which the hops that were found join into an endless path. The energy to make the vacancy, its binding to other defects, and zero-point motion are left out.", "The supercell has 56 atoms and repeats every 8.1 Å, with the crystal's lattice held. The vacancy is made by removing Mg²⁺, against a uniform background charge, so no polaron goes with it.", "The potential's own values, the hops' lengths and the size corrections come from structures that the learned potential PET-MAD relaxed and DFT didn't. The potential was trained on r²SCAN, and has no notion of charge.", "Each energy has its own size correction, for the strain between the defect and its periodic copies, which the potential finds in a cell of 224 atoms.", "Fixed settings of the search for hops, unless a run says otherwise: BFGS relaxes the defect's forms to 0.015 eV/Å or for 150 steps, whichever comes first. A band starts with 5 to 9 images between its ends, and has springs of 1 eV/Å² and the improved tangent. FIRE moves it to 0.3 eV/Å or for 25 steps, and then, with its top image climbing and looser limits for the others, to 0.04 eV/Å or for 80 steps. A band that passes a resting place is split there. A top image that hasn't settled is then moved on its own, by BFGS. A hop is given up if its ends relax to other places, if over 0.12 eV/Å is left on its top image, or if an atom jumps over 2.2 Å between images. In a larger cell BFGS relaxes each form and saddle to 0.01 eV/Å or for 110 steps, with a saddle kept from moving along its band. Any band still running 120 minutes into the search is stopped, and so is any relaxation at 180 minutes.", "Fixed settings of DFT's correction of a hop: it takes up to 10 quasi-Newton steps, which start from the potential's force constants and move no atom over 0.2 Å. They end once the next is predicted to change the energy by under 0.02 eV, or 0.06 after the last that is allowed, and that change is added. A saddle whose first forces reach 0.15 eV/Å (rms) is also tested by a step off it.", "The remaining notes are on the crystal's structure and ground state.", "The gap in r²SCAN is typically 20 to 30% too narrow, by our tests."], "caution": "Some of these results are doubtful; see the notes after them.", "values": {"barrier_eV": 0.67, "path_crosses_the_crystal": "in all three directions", "hops_calculated_in_DFT": [{"between": "the split vacancy and the plain vacancy", "length_Å": 1.74, "direction": "along ⟨111⟩", "saddle_above_the_lowest_form_eV": 0.67}], "energy_above_the_lowest_form_eV": {"the split vacancy": 0.0, "the plain vacancy": 0.28}, "neighbours_of_the_moving_ion": {"at_the_limiting_saddle": "3 O at 1.89 Å", "nearest_other_atom_there": "O at 2.71 Å", "nearest_O_there_had_they_not_moved": "1.83 Å", "nearest_O_when_it_is_on_its_lattice_site": "4 at 1.94 Å"}, "size_correction_in_the_barrier_eV": 0.08, "by_the_learned_potential_alone": {"barrier_eV": 0.54, "energies_along_the_limiting_hop_without_size_correction_eV": [0.08, 0.19, 0.43, 0.54, 0.42, 0.14, 0.0], "limiting_hop_bows_by_Å": 0.0}}, "structure": {"origin_choice": 2, "cell": {"a": 8.084}, "sites": [["Mg", "8a", 0.125, 0.125, 0.125], ["Al", "16d", 0.5, 0.5, 0.5], ["O", "32e", 0.2636, 0.2636, 0.2636]], "relaxed_in": "r²SCAN", "starting_structure": "a measured one from the Crystallography Open Database"}, "ground_state": {"method": "r²SCAN", "program": "dft", "energy_above_hull_meV_per_atom": 0, "magnetic_order": "none"}, "notes_on_the_results": {"notes": ["As the potential relaxes it, without DFT, the vacancy is split, with one Mg between two empty sites that lie 3.50 Å apart (that Mg has 6 O at 2.10 Å and 6 Al at 2.88 Å). It is 0.12 eV higher on a single site.", "On the potential's vacancy and saddle, r²SCAN found forces of 0.33 eV/Å (rms). Relaxing them in r²SCAN moved atoms by up to 0.06 Å. That took 1 step for the vacancy and 2 steps for the saddle.", "In the supercell the potential has 0.54 eV for the saddle that limits its own easiest path, and on the same structures, with no atom moved, a second potential, PET-OMat, has 0.66 eV.", "The search follows a limited number of forms and hops, and can miss a lower path. Of 2 candidate hops, 1 was followed to a saddle."]}, "run_times": {"this_property": ["The learned potential PET-MAD, relaxations and nudged elastic bands for a vacancy's hops (55 atoms, at least 1 path, minima and saddles relaxed again with 223 atoms): 56 s on 16 vCPUs (AMD EPYC).", "The learned potential PET-MAD, finite-difference Hessian to precondition DFT's steps, 3 runs (55 atoms): 39 to 42 s each on 4 vCPUs (AMD EPYC), summing to 2.0 min.", "r²SCAN single point, 9 runs (55 atoms, 1 k-point, charged cell): 11 to 16 s each on 4 vCPUs, summing to 1.9 min.", "Together these used 31 vCPU-minutes."]}}